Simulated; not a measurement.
{"formula": "Ag2PdAuCl6", "space_group": "P1", "property": "band gap", "method": {"name": "HSE06, without phonons or spin–orbit coupling, but for the values that name the coupling", "program": "dft", "known_error": "We have no test on such magnets, and in our tests on 44 magnetic insulators of 3d metals HSE06 missed the measured gap by 0.7 eV on average."}, "notes": ["Whether the gap is direct is judged in the zone of the magnetic cell, which is twice as large as the crystal's primitive cell and folds its bands.", "That is with the moments along c, and is only an estimate, since a magnet's band edges may be other states in the two methods.", "The remaining notes are on the crystal's structure and ground state.", "r²SCAN+rVV10 can choose the wrong magnetic order, or give one to a crystal that really has none."], "caution": "The crystal's structure or ground state is in some doubt; see the notes after the results.", "values": {"band_gap_eV": 1.4, "gap_type": "indirect", "least_direct_gap_eV": 1.44, "band_gap_with_spin_orbit_eV": 1.4, "sizes_of_the_largest_moments_within_atomic_spheres_μB": {"Au": 0.42, "Cl": 0.12}}, "structure": {"cell": {"a": 6.132, "b": 6.522, "c": 7.189, "alpha": 74.38, "beta": 68.65, "gamma": 62.32}, "sites": [["Ag", "1a", 0, 0, 0], ["Ag", "1a", 0.2017, 0.4142, 0.4968], ["Pd", "1a", 0.4801, 0.2345, 0.969], ["Au", "1a", 0.4712, 0.737, 0.4768], ["Cl", "1a", 0.0697, 0.7605, 0.7053], ["Cl", "1a", 0.2433, 0.075, 0.2504], ["Cl", "1a", 0.3912, 0.0788, 0.7646], ["Cl", "1a", 0.5857, 0.3824, 0.166], ["Cl", "1a", 0.716, 0.391, 0.689], ["Cl", "1a", 0.8882, 0.69, 0.2657]], "relaxed_in": "r²SCAN+rVV10", "starting_structure": "a calculated one from the Alexandria database"}, "ground_state": {"method": "r²SCAN+rVV10", "program": "dft", "energy_above_hull_meV_per_atom": 58, "band_gap_eV": 0.5, "band_gap_with_spin_orbit_eV": 0.49, "magnetic_order": "antiferromagnetic", "kind_of_order_is_decided_in_this_method": false}, "notes_on_the_results": {"notes": ["Spin–orbit coupling doesn't change the gap in r²SCAN+rVV10 on this structure, and so is taken not to change HSE06's.", "The remaining notes are on the crystal's structure and ground state.", "The magnetic order is undecided, since the lowest states are too close to rank with confidence.", "The gap depends on the order: in r²SCAN+rVV10 and on the same k-points, another state, with a net moment of 1.0 μB per formula unit, has a gap that is 0.09 eV narrower."]}, "run_times": {"this_property": ["HSE06 single point with band energies (20 atoms, 18 k-points, bands at 8 k-points, spin-polarised): 61 s on 16 vCPUs (AMD EPYC)."]}}